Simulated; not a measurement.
{"formula": "C6H8Cl4N4Pd", "space_group": "P2_1/c", "property": "relaxed structure and formation energy", "method": {"name": "r²SCAN+rVV10", "program": "dft", "known_error": "On molecular and organic crystals with hydrogen in our tests, none with a Hubbard U, it put 14 formation energies 0.1 eV per atom below their measured enthalpies, and made volumes 5% too small, on average. Its competing phases and elements may have used any of our builds. Put on one zero, their energies agreed within 0.13 meV per atom in nine of ten, but about one magnetic run in fifty ended in another state."}, "notes": ["The hull is built from a list of measured and predicted phases of these elements, in the same method. Most of those were relaxed by a learned potential and then loosely by DFT, which in a few left the potential's cell as it was.", "In our tests the cohesive energies of 22 transition metals missed by 0.4 eV per atom on average, and a compound carries its elements' errors in proportion.", "The formation energy leaves out zero-point energy, which matters with so much hydrogen, and in our tests those of compounds rich in N–H bonds lay 0.06 to 0.19 eV per atom below their measured enthalpies.", "The cohesive energy is relative to free atoms, and not to free molecules.", "An organic compound can lie far above the hull and still keep, since its bonds change only over high barriers.", "The groups are judged by their atoms' distances, and leave out bonds to metals.", "A label such as C1 counts that element's sites, in the structure's order.", "The formation energy is relative to fcc Pd (ferromagnetic in r²SCAN+rVV10, unlike the real metal; the moments lower that metal by about 10 meV per Pd atom), graphite, N₂ molecules, H₂ molecules and Cl₂ molecules.", "Our list of phases has no other structure of this formula, so none was compared."], "caution": "Some of these results are doubtful; see the notes after them.", "structure": {"cell": {"a": 4.649, "b": 10.574, "c": 11.854, "beta": 110.95}, "sites": [["Pd", "2a", 0, 0, 0], ["C", "4e", 0.1522, 0.1075, 0.4227], ["C", "4e", 0.1969, 0.5925, 0.8729], ["C", "4e", 0.3507, 0.0036, 0.4525], ["N", "4e", 0.0741, 0.0468, 0.6985], ["N", "4e", 0.101, 0.573, 0.168], ["H", "4e", 0.1747, 0.2011, 0.4612], ["H", "4e", 0.2539, 0.0884, 0.7679], ["H", "4e", 0.2622, 0.6891, 0.8651], ["H", "4e", 0.2983, 0.6218, 0.2162], ["Cl", "4e", 0.2597, 0.1487, 0.1442], ["Cl", "4e", 0.3498, 0.6559, 0.5999]], "relaxed_in": "r²SCAN+rVV10", "before_relaxation": {"source": "a measured one from the Crystallography Open Database", "space_group": "P2_1/c", "cell": {"a": 4.683, "b": 10.629, "c": 11.989, "beta": 111.73}, "sites": [["Pd", "2a", 0, 0, 0], ["C", "4e", 0.1536, 0.107, 0.4208], ["C", "4e", 0.1916, 0.5932, 0.8756], ["C", "4e", 0.3497, 0.0038, 0.4528], ["N", "4e", 0.0781, 0.0469, 0.6971], ["N", "4e", 0.1014, 0.5728, 0.1694], ["H", "4e", 0.184, 0.182, 0.452], ["H", "4e", 0.225, 0.08, 0.745], ["H", "4e", 0.232, 0.671, 0.863], ["H", "4e", 0.252, 0.61, 0.202], ["Cl", "4e", 0.2617, 0.1481, 0.1418], ["Cl", "4e", 0.3432, 0.6546, 0.6022]]}}, "values": {"formation_energy_eV_per_atom": -0.262, "energy_above_hull_meV_per_atom": 209, "cohesive_energy_eV_per_atom": 4.34, "band_gap_eV": 1.72, "gap_is_direct": false, "least_direct_gap_eV": 1.76, "density_g_per_cm3": 2.35, "volume_Å3_per_atom": 11.83, "magnetic_order": "none", "covalent_groups_of_non_metals_per_formula_unit": {"C6H8N4": 1}, "dimensions_of_bonding": 0, "is_polar": false, "nearest_neighbours_Å": {"N–H": 1.03, "C–H": 1.08, "C–C": 1.4, "H–Cl": 2.07, "Pd–Cl": 2.32}, "neighbours": {"Pd": "4 Cl at 2.32 Å [PdCl₄ square]", "C1 and C2": "1 H at 1.08 Å, 1 N at 1.33 Å and 1 C at 1.40 Å (N–C–C 108°)", "C3": "3 C (2 at 1.40 and 1 at 1.44 Å)", "N1 and N2": "1 H at 1.03 to 1.04 Å, 1 C at 1.33 Å and 1 N at 1.34 Å (C–N–N 109 to 110°)", "H1 and H3": "1 C at 1.08 Å", "H2 and H4": "1 N at 1.03 to 1.04 Å, facing 1 Cl at 2.07 to 2.15 Å (N–H···Cl 156 to 173°)", "Cl1 and Cl2": "1 H at 2.07 to 2.15 Å (bonded to another atom) and 1 Pd at 2.32 Å"}, "lowest_mixture_of_other_formulas": [{"formula": "(NH4)2PdCl4", "space_group": "P422", "share_of_atoms": 0.652, "formation_energy_eV_per_atom": -0.715, "structure_is_from": "our own calculations"}, {"formula": "C", "share_of_atoms": 0.261}, {"formula": "N2", "space_group": "P4_2/mnm", "share_of_atoms": 0.087, "formation_energy_eV_per_atom": -0.047, "structure_is_from": "the Materials Project"}], "energy_above_that_mixture_meV_per_atom": 209}, "measured": ["Measured at 293 K: a = 4.683 Å, b = 10.629 Å, c = 11.989 Å and β = 111.73° (Boldog et al., Crystal Growth & Design, 2009; COD 4509505). The relaxed volume is 1.8% smaller. In the measured cell, the relaxed fractional coordinates put every atom but H within 0.05 Å of its measured place, and every H within 0.28 Å. A measured place of H is often rough, above all where it was found with X-rays, which hardly see H and put it too near the atom that it is bonded to.", "Measured: volume 12.05 Å³/atom (293 K, diffraction)."], "notes_on_the_results": {"notes": ["DFT reaches this structure both by itself and after a learned potential has taken the relaxation's first steps. No distortion of lower symmetry was looked for, except any that an order of spins or orbitals brings, so the crystal may be unstable against one.", "The strongest bonds, judged by their lengths, form separate C₆H₈N₄ and PdCl₄ groups, and the shortest contact between those is H–Cl at 2.07 Å. Between atoms other than H it is N–Cl at 3.10 Å.", "The relaxed crystal is itself among the listed phases, and the Materials Project or the COD lists a sample in its space group.", "No moments survive from a start with parallel spins.", "The band gap is indirect, from the zone-boundary point k = (0.5, 0, 0) to Γ. The least direct gap lies at the zone-boundary point k = (0.5, 0, 0). Here k is in the reciprocal axes of the conventional cell.", "In our tests on crystals of molecules, so narrow a gap in r²SCAN+rVV10 was typically 25 to 40% narrower than HSE06's."]}, "run_times": {"relaxation_and_ground_state": ["The learned potential PET-MAD, first guess at the structure, which DFT may not use (46 atoms): 21 s on 4 vCPUs (AMD EPYC).", "r²SCAN+rVV10 single point, 2 runs (46 atoms, spin-polarised): 12 s (16 k-points) and 20 s (20 k-points) on 16 vCPUs (Intel Xeon).", "r²SCAN+rVV10 relaxation, 5 runs (46 atoms): from 9 s (20 k-points, 2 steps) to 31 s (72 k-points, 2 steps) on 16 vCPUs, summing to 1.7 min.", "r²SCAN+rVV10 single point with band energies, 2 runs (46 atoms, 20 k-points): 23 s (bands at 75 k-points) and 31 s (bands at 31 k-points) on 16 vCPUs (Intel Xeon).", "Together these used 51 vCPU-minutes."]}}